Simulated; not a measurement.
{"material": "amorphous Ti₀.₇Ta₀.₃O₁.₅₆N₀.₃₉ on 4H-SiC", "family": "amorphous insulators on GaN and silicon carbide", "design": {"channel": "4H-SiC", "host": "Ti", "guest": "Ta", "share": 0.3, "nitrogen": 0.2}, "what": "one periodic stack of amorphous Ti₀.₇Ta₀.₃O₁.₅₆N₀.₃₉ and 4H-SiC(0001), with two interfaces", "formula": "Ta10Ti23C120H24N14O62Si120", "method": "Quenched from the melt with the learned potential PET-MAD, and partly relaxed in r²SCAN with the channel's inner planes held. The barriers use this stack's line-up, HSE06 edges for the channel, and dielectric-dependent PBE0 edges for the vibrating glass. The channel is two mirrored halves, whose backs are capped with hydrogen and face each other across a gap.", "check_against_measurements": {"summary": "Barriers for holes were compared with 18 photoemission values from three groups, mostly of simple oxides on GaN. A change of insulator within one group's values was 0.63 eV off, against 1.03 eV for predicting no change, but among the metal oxides alone it was hardly better than predicting no change. Barriers for electrons failed the same check (1.6 eV off, no better than no change), and oxynitrides, the interface's own dipole and the other properties are unchecked.", "properties": {"barrier for holes": {"bar": "missed, with an error in a change of 0.63 eV, where 0.5 was allowed and predicting no change gives 1.03", "least_change_taken_as_resolved": "0.65 eV"}}, "failed": {"barrier for electrons": "an error in a change of 1.63 eV, against a bar of 0.50 and 1.60 for predicting no change"}}, "known_limit": "Against 12 measured cases on GaN and SiC, ten of this method's conduction edges were within about 0.8 eV, as often high as low. MgO's was about 3 eV too low, and that of an oxide of Al and Ti 1.5 eV too high. So a change in the barrier for electrons between insulators was no better than predicting none.", "caveats": ["By our own rule, a cell is partly crystallised if its cations' strongest Bragg peak is over half a perfect crystal's. Glassy ones have 0.15 to 0.4 of it, and some lie between.", "The hybrid's gaps of these glasses can miss those of real films by about 2 eV either way. Silica's is 9.9 eV against a measured 8.9 (Afanas'ev and Stesmans, 2000), and MgO's barriers on GaN are 2.3 eV for holes and 0.1 for electrons, against a measured 1.2 and 2.8 (Supardan and colleagues, 2019)."], "quench_ps": 13.8, "partly_crystallised": false, "strongest_bragg_peak_of_the_cations": 0.352, "barriers_ev": {"electrons": 0.012, "holes": 0.61}, "r2scan_gap_at_one_k_point_ev": 1.391, "largest_force_left_ev_angstrom": 0.595, "structure_from_learned_potential": {"lattice_angstrom": [[9.228, 5.328, 0.0], [-9.228, 5.328, 0.0], [0.0, 0.0, 45.683]], "sites_fractional": [["Si", 0.0042, 0.5032, 0.5998], ["Si", 0.1654, 0.8337, 0.5996], ["Si", 0.0053, 0.0041, 0.6015], ["Si", 0.1657, 0.3328, 0.6002], ["Si", 0.3346, 0.6724, 0.5998], ["Si", 0.3341, 0.1716, 0.6002], ["Si", 0.5047, 0.5012, 0.6006], ["Si", 0.6656, 0.835, 0.5995], ["Si", 0.5035, 0.0032, 0.5995], ["Si", 0.6647, 0.332, 0.6004], ["Si", 0.8368, 0.6748, 0.6015], ["Si", 0.8349, 0.1706, 0.5995], ["C", 0.1677, 0.6689, 0.5856], ["C", 0.3342, 0.0026, 0.5874], ["C", 0.1679, 0.1692, 0.5859], ["C", 0.3351, 0.5026, 0.588], ["C", 0.5001, 0.8358, 0.5853], ["C", 0.5013, 0.3344, 0.5857], ["C", 0.6687, 0.6691, 0.5866], ["C", 0.8361, 0.0027, 0.5875], ["C", 0.6686, 0.1692, 0.5856], ["C", 0.8341, 0.5028, 0.5883], ["C", 0.0017, 0.8373, 0.5861], ["C", 0.0015, 0.3359, 0.5858], ["Si", 0.1668, 0.667, 0.5445], ["Si", 0.3333, 0.0005, 0.5452], ["Si", 0.1667, 0.1669, 0.5449], ["Si", 0.3337, 0.5004, 0.5455], ["Si", 0.4998, 0.8336, 0.5445], ["Si", 0.5001, 0.3334, 0.5448], ["Si", 0.6671, 0.6669, 0.5451], ["Si", 0.8341, 0.0005, 0.5453], ["Si", 0.6669, 0.1671, 0.5446], ["Si", 0.8333, 0.5006, 0.5456], ["Si", 0.0001, 0.8341, 0.545], ["Si", 0.0003, 0.3337, 0.5447], ["C", 0.1667, 0.5, 0.5311], ["C", 0.3333, 0.8333, 0.5311], ["C", 0.1667, 1.0, 0.5311], ["C", 0.3333, 0.3333, 0.5311], ["C", 0.5, 0.6667, 0.5311], ["C", 0.5, 0.1667, 0.5311], ["C", 0.6667, 0.5, 0.5311], ["C", 0.8333, 0.8333, 0.5311], ["C", 0.6667, 1.0, 0.5311], ["C", 0.8333, 0.3333, 0.5311], ["C", 0.0, 0.6667, 0.5311], ["C", 0.0, 0.1667, 0.5311], ["Si", 0.1667, 0.5, 0.4896], ["Si", 0.3333, 0.8333, 0.4896], ["Si", 0.1667, 1.0, 0.4896], ["Si", 0.3333, 0.3333, 0.4896], ["Si", 0.5, 0.6667, 0.4896], ["Si", 0.5, 0.1667, 0.4896], ["Si", 0.6667, 0.5, 0.4896], ["Si", 0.8333, 0.8333, 0.4896], ["Si", 0.6667, 1.0, 0.4896], ["Si", 0.8333, 0.3333, 0.4896], ["Si", 0.0, 0.6667, 0.4896], ["Si", 0.0, 0.1667, 0.4896], ["C", 0.1667, 0.6667, 0.4758], ["C", 0.3333, 0.0, 0.4758], ["C", 0.1667, 0.1667, 0.4758], ["C", 0.3333, 0.5, 0.4758], ["C", 0.5, 0.8333, 0.4758], ["C", 0.5, 0.3333, 0.4758], ["C", 0.6667, 0.6667, 0.4758], ["C", 0.8333, 0.0, 0.4758], ["C", 0.6667, 0.1667, 0.4758], ["C", 0.8333, 0.5, 0.4758], ["C", 0.0, 0.8333, 0.4758], ["C", 0.0, 0.3333, 0.4758], ["Si", 0.1667, 0.6667, 0.4345], ["Si", 0.3333, 0.0, 0.4345], ["Si", 0.1667, 0.1667, 0.4345], ["Si", 0.3333, 0.5, 0.4345], ["Si", 0.5, 0.8333, 0.4345], ["Si", 0.5, 0.3333, 0.4345], ["Si", 0.6667, 0.6667, 0.4345], ["Si", 0.8333, 0.0, 0.4345], ["Si", 0.6667, 0.1667, 0.4345], ["Si", 0.8333, 0.5, 0.4345], ["Si", 0.0, 0.8333, 0.4345], ["Si", 0.0, 0.3333, 0.4345], ["C", 1.0, 0.5, 0.4209], ["C", 0.1667, 0.8333, 0.4209], ["C", 0.0, 0.0, 0.4209], ["C", 0.1667, 0.3333, 0.4209], ["C", 0.3333, 0.6667, 0.4209], ["C", 0.3333, 0.1667, 0.4209], ["C", 0.5, 0.5, 0.4209], ["C", 0.6667, 0.8333, 0.4209], ["C", 0.5, 1.0, 0.4209], ["C", 0.6667, 0.3333, 0.4209], ["C", 0.8333, 0.6667, 0.4209], ["C", 0.8333, 0.1667, 0.4209], ["Si", 1.0, 0.5, 0.3794], ["Si", 0.1667, 0.8333, 0.3794], ["Si", 0.0, 0.0, 0.3794], ["Si", 0.1667, 0.3333, 0.3794], ["Si", 0.3333, 0.6667, 0.3794], ["Si", 0.3333, 0.1667, 0.3794], ["Si", 0.5, 0.5, 0.3794], ["Si", 0.6667, 0.8333, 0.3794], ["Si", 0.5, 1.0, 0.3794], ["Si", 0.6667, 0.3333, 0.3794], ["Si", 0.8333, 0.6667, 0.3794], ["Si", 0.8333, 0.1667, 0.3794], ["C", 0.1667, 0.6667, 0.3656], ["C", 0.3333, 0.0, 0.3656], ["C", 0.1667, 0.1667, 0.3656], ["C", 0.3333, 0.5, 0.3656], ["C", 0.5, 0.8333, 0.3656], ["C", 0.5, 0.3333, 0.3656], ["C", 0.6667, 0.6667, 0.3656], ["C", 0.8333, 0.0, 0.3656], ["C", 0.6667, 0.1667, 0.3656], ["C", 0.8333, 0.5, 0.3656], ["C", 0.0, 0.8333, 0.3656], ["C", 0.0, 0.3333, 0.3656], ["H", 0.1667, 0.6667, 0.3422], ["H", 0.3333, 0.0, 0.3422], ["H", 0.1667, 0.1667, 0.3422], ["H", 0.3333, 0.5, 0.3422], ["H", 0.5, 0.8333, 0.3422], ["H", 0.5, 0.3333, 0.3422], ["H", 0.6667, 0.6667, 0.3422], ["H", 0.8333, 0.0, 0.3422], ["H", 0.6667, 0.1667, 0.3422], ["H", 0.8333, 0.5, 0.3422], ["H", 0.0, 0.8333, 0.3422], ["H", 0.0, 0.3333, 0.3422], ["Si", 0.9967, 0.5038, 0.9994], ["Si", 0.1661, 0.8357, 0.0006], ["Si", 0.0027, 0.0024, 0.0018], ["Si", 0.1663, 0.337, 0.0004], ["Si", 0.3306, 0.6689, 0.0002], ["Si", 0.3383, 0.1764, 0.9992], ["Si", 0.4991, 0.5064, 0.0003], ["Si", 0.6693, 0.8347, 0.0019], ["Si", 0.5022, 0.0021, 0.9994], ["Si", 0.6654, 0.3399, 0.9993], ["Si", 0.8353, 0.6717, 0.0009], ["Si", 0.8299, 0.1642, 0.9994], ["C", 0.1653, 0.6686, 0.0138], ["C", 0.3353, 0.0047, 0.0121], ["C", 0.1691, 0.1712, 0.0135], ["C", 0.3325, 0.5038, 0.0141], ["C", 0.5001, 0.8347, 0.0136], ["C", 0.5008, 0.3401, 0.0141], ["C", 0.6674, 0.6684, 0.0142], ["C", 0.8348, 0.0021, 0.0145], ["C", 0.6661, 0.1704, 0.0129], ["C", 0.8327, 0.5034, 0.014], ["C", 0.0013, 0.8357, 0.0149], ["C", 0.9969, 0.3345, 0.0123], ["Si", 0.1661, 0.6667, 0.0552], ["Si", 0.334, 0.0012, 0.0546], ["Si", 0.1676, 0.1678, 0.0551], ["Si", 0.3332, 0.5006, 0.0553], ["Si", 0.4998, 0.8335, 0.0552], ["Si", 0.5002, 0.3346, 0.0551], ["Si", 0.6667, 0.6665, 0.0555], ["Si", 0.8336, 0.0005, 0.0555], ["Si", 0.6665, 0.1675, 0.0547], ["Si", 0.8332, 0.5004, 0.0551], ["Si", 0.0002, 0.8333, 0.0557], ["Si", 0.9991, 0.3335, 0.0546], ["C", 0.1667, 0.5, 0.0688], ["C", 0.3333, 0.8333, 0.0688], ["C", 0.1667, 1.0, 0.0688], ["C", 0.3333, 0.3333, 0.0688], ["C", 0.5, 0.6667, 0.0688], ["C", 0.5, 0.1667, 0.0688], ["C", 0.6667, 0.5, 0.0688], ["C", 0.8333, 0.8333, 0.0688], ["C", 0.6667, 1.0, 0.0688], ["C", 0.8333, 0.3333, 0.0688], ["C", 0.0, 0.6667, 0.0688], ["C", 0.0, 0.1667, 0.0688], ["Si", 0.1667, 0.5, 0.1102], ["Si", 0.3333, 0.8333, 0.1102], ["Si", 0.1667, 1.0, 0.1102], ["Si", 0.3333, 0.3333, 0.1102], ["Si", 0.5, 0.6667, 0.1102], ["Si", 0.5, 0.1667, 0.1102], ["Si", 0.6667, 0.5, 0.1102], ["Si", 0.8333, 0.8333, 0.1102], ["Si", 0.6667, 1.0, 0.1102], ["Si", 0.8333, 0.3333, 0.1102], ["Si", 0.0, 0.6667, 0.1102], ["Si", 0.0, 0.1667, 0.1102], ["C", 0.1667, 0.6667, 0.124], ["C", 0.3333, 0.0, 0.124], ["C", 0.1667, 0.1667, 0.124], ["C", 0.3333, 0.5, 0.124], ["C", 0.5, 0.8333, 0.124], ["C", 0.5, 0.3333, 0.124], ["C", 0.6667, 0.6667, 0.124], ["C", 0.8333, 0.0, 0.124], ["C", 0.6667, 0.1667, 0.124], ["C", 0.8333, 0.5, 0.124], ["C", 0.0, 0.8333, 0.124], ["C", 0.0, 0.3333, 0.124], ["Si", 0.1667, 0.6667, 0.1654], ["Si", 0.3333, 0.0, 0.1654], ["Si", 0.1667, 0.1667, 0.1654], ["Si", 0.3333, 0.5, 0.1654], ["Si", 0.5, 0.8333, 0.1654], ["Si", 0.5, 0.3333, 0.1654], ["Si", 0.6667, 0.6667, 0.1654], ["Si", 0.8333, 0.0, 0.1654], ["Si", 0.6667, 0.1667, 0.1654], ["Si", 0.8333, 0.5, 0.1654], ["Si", 0.0, 0.8333, 0.1654], ["Si", 0.0, 0.3333, 0.1654], ["C", 1.0, 0.5, 0.179], ["C", 0.1667, 0.8333, 0.179], ["C", 0.0, 0.0, 0.179], ["C", 0.1667, 0.3333, 0.179], ["C", 0.3333, 0.6667, 0.179], ["C", 0.3333, 0.1667, 0.179], ["C", 0.5, 0.5, 0.179], ["C", 0.6667, 0.8333, 0.179], ["C", 0.5, 1.0, 0.179], ["C", 0.6667, 0.3333, 0.179], ["C", 0.8333, 0.6667, 0.179], ["C", 0.8333, 0.1667, 0.179], ["Si", 1.0, 0.5, 0.2205], ["Si", 0.1667, 0.8333, 0.2205], ["Si", 0.0, 0.0, 0.2205], ["Si", 0.1667, 0.3333, 0.2205], ["Si", 0.3333, 0.6667, 0.2205], ["Si", 0.3333, 0.1667, 0.2205], ["Si", 0.5, 0.5, 0.2205], ["Si", 0.6667, 0.8333, 0.2205], ["Si", 0.5, 1.0, 0.2205], ["Si", 0.6667, 0.3333, 0.2205], ["Si", 0.8333, 0.6667, 0.2205], ["Si", 0.8333, 0.1667, 0.2205], ["C", 0.1667, 0.6667, 0.2343], ["C", 0.3333, 0.0, 0.2343], ["C", 0.1667, 0.1667, 0.2343], ["C", 0.3333, 0.5, 0.2343], ["C", 0.5, 0.8333, 0.2343], ["C", 0.5, 0.3333, 0.2343], ["C", 0.6667, 0.6667, 0.2343], ["C", 0.8333, 0.0, 0.2343], ["C", 0.6667, 0.1667, 0.2343], ["C", 0.8333, 0.5, 0.2343], ["C", 0.0, 0.8333, 0.2343], ["C", 0.0, 0.3333, 0.2343], ["H", 0.1667, 0.6667, 0.2577], ["H", 0.3333, 0.0, 0.2577], ["H", 0.1667, 0.1667, 0.2577], ["H", 0.3333, 0.5, 0.2577], ["H", 0.5, 0.8333, 0.2577], ["H", 0.5, 0.3333, 0.2577], ["H", 0.6667, 0.6667, 0.2577], ["H", 0.8333, 0.0, 0.2577], ["H", 0.6667, 0.1667, 0.2577], ["H", 0.8333, 0.5, 0.2577], ["H", 0.0, 0.8333, 0.2577], ["H", 0.0, 0.3333, 0.2577], ["O", 0.7037, 0.2688, 0.7386], ["O", 0.4889, 0.0114, 0.8736], ["O", 0.3649, 0.3921, 0.9178], ["Ta", 0.1678, 0.6842, 0.6653], ["Ti", 0.6717, 0.1705, 0.6632], ["Ti", 0.1764, 0.1636, 0.6623], ["N", 0.7609, 0.0012, 0.7363], ["O", 0.7949, 0.7117, 0.7876], ["Ta", 0.8221, 0.5025, 0.9372], ["Ta", 0.1511, 0.3415, 0.7985], ["Ti", 0.3502, 0.0223, 0.7043], ["O", 0.4684, 0.9755, 0.7367], ["O", 0.3157, 0.6618, 0.964], ["O", 0.4886, 0.2116, 0.9052], ["N", 0.8346, 0.3199, 0.6823], ["O", 0.5165, 0.9902, 0.9633], ["O", 0.9512, 0.9367, 0.8258], ["O", 0.3343, 0.6952, 0.636], ["N", 0.9658, 0.2529, 0.8157], ["Ti", 0.7971, 0.5579, 0.8108], ["Ti", 0.3802, 0.6729, 0.8117], ["N", 0.8189, 0.3904, 0.9055], ["N", 0.0291, 0.0123, 0.6392], ["Ta", 0.0699, 0.5897, 0.763], ["Ta", 0.669, 0.2249, 0.8895], ["Ta", 0.5089, 0.5566, 0.7072], ["O", 0.8371, 0.1912, 0.6356], ["O", 0.4923, 0.5212, 0.9638], ["O", 0.1886, 0.0188, 0.6846], ["O", 0.8074, 0.1278, 0.9641], ["N", 0.5778, 0.7946, 0.9124], ["O", 0.0084, 0.6902, 0.9213], ["Ti", 0.6581, 0.0808, 0.749], ["Ti", 0.6578, 0.9829, 0.9424], ["Ti", 0.1847, 0.6932, 0.9334], ["O", 0.1463, 0.3147, 0.636], ["O", 0.1286, 0.2575, 0.7535], ["N", 0.5244, 0.7141, 0.6865], ["Ti", 0.9988, 0.3384, 0.6618], ["Ta", 0.7697, 0.1344, 0.8243], ["O", 0.1581, 0.8305, 0.9646], ["O", 0.676, 0.8349, 0.9656], ["O", 0.8421, 0.6865, 0.9647], ["O", 0.151, 0.8143, 0.6354], ["N", 0.2018, 0.1885, 0.8021], ["O", 0.6642, 0.0851, 0.7901], ["O", 0.9852, 0.9292, 0.7504], ["O", 0.0131, 0.994, 0.9664], ["O", 0.7443, 0.6543, 0.8418], ["Ti", 0.7151, 0.8766, 0.7064], ["O", 0.987, 0.5168, 0.9636], ["O", 0.1441, 0.5077, 0.6836], ["O", 0.8774, 0.5885, 0.7415], ["O", 0.7049, 0.0858, 0.9073], ["O", 0.6457, 0.3101, 0.6364], ["O", 0.7229, 0.2467, 0.8499], ["Ti", 0.8313, 0.4155, 0.7184], ["O", 0.0232, 0.6996, 0.684], ["O", 0.1952, 0.5438, 0.9167], ["N", 0.6594, 0.693, 0.7326], ["O", 0.3622, 0.2076, 0.9638], ["Ti", 0.1377, 0.3759, 0.7198], ["O", 0.5627, 0.7285, 0.8053], ["O", 0.2065, 0.538, 0.7797], ["Ti", 0.3222, 0.0151, 0.891], ["O", 0.6452, 0.831, 0.6347], ["O", 0.8723, 0.861, 0.692], ["O", 0.174, 0.3501, 0.9646], ["Ti", 0.6723, 0.7138, 0.9318], ["Ti", 0.2977, 0.4876, 0.9397], ["O", 0.358, 0.821, 0.796], ["O", 0.5064, 0.1669, 0.6842], ["O", 0.8515, 0.7022, 0.6369], ["O", 0.1836, 0.9478, 0.7907], ["Ti", 0.3165, 0.9125, 0.7661], ["O", 0.6688, 0.3953, 0.8031], ["N", 0.7121, 0.9526, 0.8462], ["O", 0.2396, 0.0148, 0.8579], ["O", 0.3318, 0.8421, 0.6832], ["O", 0.9804, 0.5898, 0.7989], ["O", 0.6528, 0.0016, 0.6814], ["O", 0.329, 0.4934, 0.7273], ["Ti", 0.9779, 0.8378, 0.6639], ["O", 0.5212, 0.0079, 0.6351], ["O", 0.5197, 0.4892, 0.6358], ["N", 0.31, 0.0908, 0.7401], ["O", 0.6637, 0.5354, 0.9207], ["Ta", 0.16, 0.0904, 0.7614], ["O", 0.3574, 0.3383, 0.6832], ["Ti", 0.1424, 0.0192, 0.8234], ["Ti", 0.5123, 0.8383, 0.6592], ["Ta", 0.0249, 0.8743, 0.9369], ["O", 0.1759, 0.0112, 0.9151], ["O", 0.0633, 0.2377, 0.6888], ["Ti", 0.4869, 0.3438, 0.9368], ["O", 0.6304, 0.4743, 0.692], ["O", 0.2937, 0.8428, 0.9105], ["O", 0.8535, 0.8392, 0.9178], ["O", 0.028, 0.5074, 0.6358], ["O", 0.2848, 0.4722, 0.8248], ["O", 0.3348, 0.1908, 0.6362], ["N", 0.6658, 0.3621, 0.9622], ["Ta", 0.5531, 0.8727, 0.8739], ["Ti", 0.5114, 0.3539, 0.6628], ["N", 0.1831, 0.7683, 0.7449], ["Ti", 0.8373, 0.7373, 0.7482], ["Ti", 0.7516, 0.7962, 0.8217], ["N", 0.002, 0.4268, 0.735], ["O", 0.4096, 0.7283, 0.8526]]}, "structure_after_r2scan": {"lattice_angstrom": [[9.228, 5.328, 0.0], [-9.228, 5.328, 0.0], [0.0, 0.0, 45.683]], "sites_fractional": [["Si", 0.0012, 0.5002, 0.5996], ["Si", 0.1627, 0.8306, 0.5992], ["Si", 0.0027, 0.0009, 0.6007], ["Si", 0.1634, 0.3305, 0.6001], ["Si", 0.3318, 0.6694, 0.5998], ["Si", 0.3322, 0.1688, 0.5994], ["Si", 0.5025, 0.4981, 0.5999], ["Si", 0.6625, 0.8309, 0.5993], ["Si", 0.502, 0.9998, 0.5994], ["Si", 0.663, 0.3287, 0.6002], ["Si", 0.834, 0.6714, 0.6005], ["Si", 0.8324, 0.1683, 0.6], ["C", 0.1653, 0.6659, 0.5854], ["C", 0.3327, 0.9998, 0.5873], ["C", 0.1661, 0.1674, 0.5856], ["C", 0.333, 0.5002, 0.5879], ["C", 0.4979, 0.8327, 0.5852], ["C", 0.5, 0.3318, 0.5854], ["C", 0.6663, 0.6665, 0.5861], ["C", 0.8329, 0.0001, 0.5876], ["C", 0.6668, 0.1664, 0.5856], ["C", 0.832, 0.4999, 0.5881], ["C", 0.9998, 0.8345, 0.5855], ["C", 0.9992, 0.3334, 0.586], ["Si", 0.1664, 0.6664, 0.5446], ["Si", 0.3332, 1.0, 0.5452], ["Si", 0.1664, 0.1666, 0.5447], ["Si", 0.3332, 0.5, 0.5455], ["Si", 0.4994, 0.833, 0.5445], ["Si", 0.5, 0.3329, 0.5446], ["Si", 0.6667, 0.6665, 0.5449], ["Si", 0.8335, 0.0, 0.5454], ["Si", 0.6667, 0.1666, 0.5447], ["Si", 0.8329, 0.5, 0.5455], ["Si", 0.9998, 0.8337, 0.5447], ["Si", 0.9998, 0.3332, 0.5448], ["C", 0.1667, 0.5, 0.5311], ["C", 0.3333, 0.8333, 0.5311], ["C", 0.1667, 1.0, 0.5311], ["C", 0.3333, 0.3333, 0.5311], ["C", 0.5, 0.6667, 0.5311], ["C", 0.5, 0.1667, 0.5311], ["C", 0.6667, 0.5, 0.5311], ["C", 0.8333, 0.8333, 0.5311], ["C", 0.6667, 1.0, 0.5311], ["C", 0.8333, 0.3333, 0.5311], ["C", 0.0, 0.6667, 0.5311], ["C", 0.0, 0.1667, 0.5311], ["Si", 0.1667, 0.5, 0.4896], ["Si", 0.3333, 0.8333, 0.4896], ["Si", 0.1667, 1.0, 0.4896], ["Si", 0.3333, 0.3333, 0.4896], ["Si", 0.5, 0.6667, 0.4896], ["Si", 0.5, 0.1667, 0.4896], ["Si", 0.6667, 0.5, 0.4896], ["Si", 0.8333, 0.8333, 0.4896], ["Si", 0.6667, 1.0, 0.4896], ["Si", 0.8333, 0.3333, 0.4896], ["Si", 0.0, 0.6667, 0.4896], ["Si", 0.0, 0.1667, 0.4896], ["C", 0.1667, 0.6667, 0.4758], ["C", 0.3333, 0.0, 0.4758], ["C", 0.1667, 0.1667, 0.4758], ["C", 0.3333, 0.5, 0.4758], ["C", 0.5, 0.8333, 0.4758], ["C", 0.5, 0.3333, 0.4758], ["C", 0.6667, 0.6667, 0.4758], ["C", 0.8333, 0.0, 0.4758], ["C", 0.6667, 0.1667, 0.4758], ["C", 0.8333, 0.5, 0.4758], ["C", 0.0, 0.8333, 0.4758], ["C", 0.0, 0.3333, 0.4758], ["Si", 0.1667, 0.6667, 0.4345], ["Si", 0.3333, 0.0, 0.4345], ["Si", 0.1667, 0.1667, 0.4345], ["Si", 0.3333, 0.5, 0.4345], ["Si", 0.5, 0.8333, 0.4345], ["Si", 0.5, 0.3333, 0.4345], ["Si", 0.6667, 0.6667, 0.4345], ["Si", 0.8333, 0.0, 0.4345], ["Si", 0.6667, 0.1667, 0.4345], ["Si", 0.8333, 0.5, 0.4345], ["Si", 0.0, 0.8333, 0.4345], ["Si", 0.0, 0.3333, 0.4345], ["C", 1.0, 0.5, 0.4209], ["C", 0.1667, 0.8333, 0.4209], ["C", 0.0, 0.0, 0.4209], ["C", 0.1667, 0.3333, 0.4209], ["C", 0.3333, 0.6667, 0.4209], ["C", 0.3333, 0.1667, 0.4209], ["C", 0.5, 0.5, 0.4209], ["C", 0.6667, 0.8333, 0.4209], ["C", 0.5, 1.0, 0.4209], ["C", 0.6667, 0.3333, 0.4209], ["C", 0.8333, 0.6667, 0.4209], ["C", 0.8333, 0.1667, 0.4209], ["Si", 1.0, 0.5, 0.3794], ["Si", 0.1667, 0.8333, 0.3794], ["Si", 0.0, 0.0, 0.3794], ["Si", 0.1667, 0.3333, 0.3794], ["Si", 0.3333, 0.6667, 0.3794], ["Si", 0.3333, 0.1667, 0.3794], ["Si", 0.5, 0.5, 0.3794], ["Si", 0.6667, 0.8333, 0.3794], ["Si", 0.5, 1.0, 0.3794], ["Si", 0.6667, 0.3333, 0.3794], ["Si", 0.8333, 0.6667, 0.3794], ["Si", 0.8333, 0.1667, 0.3794], ["C", 0.1667, 0.6667, 0.3656], ["C", 0.3333, 0.0, 0.3656], ["C", 0.1667, 0.1667, 0.3656], ["C", 0.3333, 0.5, 0.3656], ["C", 0.5, 0.8333, 0.3656], ["C", 0.5, 0.3333, 0.3656], ["C", 0.6667, 0.6667, 0.3656], ["C", 0.8333, 0.0, 0.3656], ["C", 0.6667, 0.1667, 0.3656], ["C", 0.8333, 0.5, 0.3656], ["C", 0.0, 0.8333, 0.3656], ["C", 0.0, 0.3333, 0.3656], ["H", 0.1667, 0.6667, 0.3422], ["H", 0.3333, 0.0, 0.3422], ["H", 0.1667, 0.1667, 0.3422], ["H", 0.3333, 0.5, 0.3422], ["H", 0.5, 0.8333, 0.3422], ["H", 0.5, 0.3333, 0.3422], ["H", 0.6667, 0.6667, 0.3422], ["H", 0.8333, 0.0, 0.3422], ["H", 0.6667, 0.1667, 0.3422], ["H", 0.8333, 0.5, 0.3422], ["H", 0.0, 0.8333, 0.3422], ["H", 0.0, 0.3333, 0.3422], ["Si", 0.9971, 0.4998, 0.9995], ["Si", 0.1646, 0.8312, 0.0002], ["Si", 0.0026, 0.9984, 0.0008], ["Si", 0.169, 0.3348, 0.9997], ["Si", 0.3301, 0.6647, 0.0002], ["Si", 0.3377, 0.1712, 0.9989], ["Si", 0.5004, 0.5033, 0.0001], ["Si", 0.6691, 0.831, 0.0021], ["Si", 0.5021, 0.9991, 0.9998], ["Si", 0.6648, 0.3349, 0.9992], ["Si", 0.8347, 0.667, 0.0007], ["Si", 0.8318, 0.163, 0.0004], ["C", 0.1651, 0.6654, 0.0138], ["C", 0.3343, 0.0005, 0.0121], ["C", 0.1687, 0.1675, 0.013], ["C", 0.3338, 0.5011, 0.014], ["C", 0.4998, 0.8315, 0.0136], ["C", 0.5002, 0.3362, 0.0138], ["C", 0.6677, 0.6654, 0.0143], ["C", 0.8355, 0.9993, 0.0143], ["C", 0.6665, 0.1673, 0.0133], ["C", 0.8327, 0.4996, 0.0139], ["C", 0.0006, 0.8324, 0.0147], ["C", 0.9995, 0.3326, 0.0123], ["Si", 0.166, 0.6662, 0.0551], ["Si", 0.3337, 0.0003, 0.0545], ["Si", 0.1674, 0.167, 0.0548], ["Si", 0.3334, 0.5001, 0.0552], ["Si", 0.4995, 0.8327, 0.0552], ["Si", 0.5, 0.334, 0.055], ["Si", 0.6667, 0.6659, 0.0555], ["Si", 0.834, 0.9999, 0.0555], ["Si", 0.6665, 0.167, 0.0549], ["Si", 0.8332, 0.4999, 0.055], ["Si", 0.0, 0.8328, 0.0555], ["Si", 0.9996, 0.3331, 0.0546], ["C", 0.1667, 0.5, 0.0688], ["C", 0.3333, 0.8333, 0.0688], ["C", 0.1667, 1.0, 0.0688], ["C", 0.3333, 0.3333, 0.0688], ["C", 0.5, 0.6667, 0.0688], ["C", 0.5, 0.1667, 0.0688], ["C", 0.6667, 0.5, 0.0688], ["C", 0.8333, 0.8333, 0.0688], ["C", 0.6667, 1.0, 0.0688], ["C", 0.8333, 0.3333, 0.0688], ["C", 0.0, 0.6667, 0.0688], ["C", 0.0, 0.1667, 0.0688], ["Si", 0.1667, 0.5, 0.1102], ["Si", 0.3333, 0.8333, 0.1102], ["Si", 0.1667, 1.0, 0.1102], ["Si", 0.3333, 0.3333, 0.1102], ["Si", 0.5, 0.6667, 0.1102], ["Si", 0.5, 0.1667, 0.1102], ["Si", 0.6667, 0.5, 0.1102], ["Si", 0.8333, 0.8333, 0.1102], ["Si", 0.6667, 1.0, 0.1102], ["Si", 0.8333, 0.3333, 0.1102], ["Si", 0.0, 0.6667, 0.1102], ["Si", 0.0, 0.1667, 0.1102], ["C", 0.1667, 0.6667, 0.124], ["C", 0.3333, 0.0, 0.124], ["C", 0.1667, 0.1667, 0.124], ["C", 0.3333, 0.5, 0.124], ["C", 0.5, 0.8333, 0.124], ["C", 0.5, 0.3333, 0.124], ["C", 0.6667, 0.6667, 0.124], ["C", 0.8333, 0.0, 0.124], ["C", 0.6667, 0.1667, 0.124], ["C", 0.8333, 0.5, 0.124], ["C", 0.0, 0.8333, 0.124], ["C", 0.0, 0.3333, 0.124], ["Si", 0.1667, 0.6667, 0.1654], ["Si", 0.3333, 0.0, 0.1654], ["Si", 0.1667, 0.1667, 0.1654], ["Si", 0.3333, 0.5, 0.1654], ["Si", 0.5, 0.8333, 0.1654], ["Si", 0.5, 0.3333, 0.1654], ["Si", 0.6667, 0.6667, 0.1654], ["Si", 0.8333, 0.0, 0.1654], ["Si", 0.6667, 0.1667, 0.1654], ["Si", 0.8333, 0.5, 0.1654], ["Si", 0.0, 0.8333, 0.1654], ["Si", 0.0, 0.3333, 0.1654], ["C", 1.0, 0.5, 0.179], ["C", 0.1667, 0.8333, 0.179], ["C", 0.0, 0.0, 0.179], ["C", 0.1667, 0.3333, 0.179], ["C", 0.3333, 0.6667, 0.179], ["C", 0.3333, 0.1667, 0.179], ["C", 0.5, 0.5, 0.179], ["C", 0.6667, 0.8333, 0.179], ["C", 0.5, 1.0, 0.179], ["C", 0.6667, 0.3333, 0.179], ["C", 0.8333, 0.6667, 0.179], ["C", 0.8333, 0.1667, 0.179], ["Si", 1.0, 0.5, 0.2205], ["Si", 0.1667, 0.8333, 0.2205], ["Si", 0.0, 0.0, 0.2205], ["Si", 0.1667, 0.3333, 0.2205], ["Si", 0.3333, 0.6667, 0.2205], ["Si", 0.3333, 0.1667, 0.2205], ["Si", 0.5, 0.5, 0.2205], ["Si", 0.6667, 0.8333, 0.2205], ["Si", 0.5, 1.0, 0.2205], ["Si", 0.6667, 0.3333, 0.2205], ["Si", 0.8333, 0.6667, 0.2205], ["Si", 0.8333, 0.1667, 0.2205], ["C", 0.1667, 0.6667, 0.2343], ["C", 0.3333, 0.0, 0.2343], ["C", 0.1667, 0.1667, 0.2343], ["C", 0.3333, 0.5, 0.2343], ["C", 0.5, 0.8333, 0.2343], ["C", 0.5, 0.3333, 0.2343], ["C", 0.6667, 0.6667, 0.2343], ["C", 0.8333, 0.0, 0.2343], ["C", 0.6667, 0.1667, 0.2343], ["C", 0.8333, 0.5, 0.2343], ["C", 0.0, 0.8333, 0.2343], ["C", 0.0, 0.3333, 0.2343], ["H", 0.1667, 0.6667, 0.2577], ["H", 0.3333, 0.0, 0.2577], ["H", 0.1667, 0.1667, 0.2577], ["H", 0.3333, 0.5, 0.2577], ["H", 0.5, 0.8333, 0.2577], ["H", 0.5, 0.3333, 0.2577], ["H", 0.6667, 0.6667, 0.2577], ["H", 0.8333, 0.0, 0.2577], ["H", 0.6667, 0.1667, 0.2577], ["H", 0.8333, 0.5, 0.2577], ["H", 0.0, 0.8333, 0.2577], ["H", 0.0, 0.3333, 0.2577], ["O", 0.6831, 0.2068, 0.7407], ["O", 0.4858, 0.9705, 0.8747], ["O", 0.3681, 0.3739, 0.9181], ["Ta", 0.1538, 0.675, 0.6649], ["Ti", 0.6638, 0.153, 0.6637], ["Ti", 0.171, 0.1653, 0.6605], ["N", 0.7821, 0.99, 0.7365], ["O", 0.7667, 0.6352, 0.7884], ["Ta", 0.8175, 0.4811, 0.9359], ["Ta", 0.16, 0.2541, 0.8041], ["Ti", 0.3305, 0.0047, 0.6979], ["O", 0.4847, 0.8809, 0.7471], ["O", 0.3132, 0.6538, 0.964], ["O", 0.4842, 0.1782, 0.9048], ["N", 0.8273, 0.2997, 0.6845], ["O", 0.5193, 0.9897, 0.9636], ["O", 0.9341, 0.8553, 0.8254], ["O", 0.3279, 0.6903, 0.6359], ["N", 0.9749, 0.1706, 0.8207], ["Ti", 0.7751, 0.4799, 0.8097], ["Ti", 0.3594, 0.5829, 0.8153], ["N", 0.8075, 0.3517, 0.9069], ["N", 0.0269, 0.0091, 0.6382], ["Ta", 0.0979, 0.5232, 0.7714], ["Ta", 0.6646, 0.1832, 0.8898], ["Ta", 0.4867, 0.5303, 0.7062], ["O", 0.8332, 0.1882, 0.6361], ["O", 0.5012, 0.5204, 0.9636], ["O", 0.176, 0.0143, 0.6839], ["O", 0.8131, 0.1328, 0.9647], ["N", 0.5412, 0.7243, 0.9128], ["O", 0.9983, 0.6692, 0.921], ["Ti", 0.6622, 0.0346, 0.7549], ["Ti", 0.6669, 0.9824, 0.9458], ["Ti", 0.1715, 0.6655, 0.9355], ["O", 0.1433, 0.3113, 0.6362], ["O", 0.1324, 0.1766, 0.7559], ["N", 0.5039, 0.6925, 0.6871], ["Ti", 0.9961, 0.3367, 0.6639], ["Ta", 0.7778, 0.0686, 0.8303], ["O", 0.1503, 0.8179, 0.9643], ["O", 0.6752, 0.8298, 0.9656], ["O", 0.8371, 0.674, 0.9644], ["O", 0.1449, 0.8096, 0.6348], ["N", 0.2007, 0.0959, 0.8034], ["O", 0.6788, 0.0301, 0.7963], ["O", 0.9706, 0.8549, 0.7486], ["O", 0.0094, 0.9843, 0.9653], ["O", 0.7278, 0.5716, 0.8421], ["Ti", 0.7033, 0.8541, 0.7083], ["O", 0.9879, 0.5074, 0.9633], ["O", 0.1263, 0.5033, 0.6839], ["O", 0.8349, 0.522, 0.7383], ["O", 0.7024, 0.0456, 0.908], ["O", 0.6438, 0.3038, 0.6362], ["O", 0.7402, 0.2007, 0.852], ["Ti", 0.8326, 0.3569, 0.7244], ["O", 0.021, 0.7069, 0.6839], ["O", 0.1898, 0.5246, 0.9175], ["N", 0.643, 0.6634, 0.7324], ["O", 0.3601, 0.1921, 0.9632], ["Ti", 0.1223, 0.2999, 0.7266], ["O", 0.5441, 0.6588, 0.8083], ["O", 0.2191, 0.4388, 0.7828], ["Ti", 0.3147, 0.9748, 0.8918], ["O", 0.6387, 0.8201, 0.6346], ["O", 0.8516, 0.8527, 0.6882], ["O", 0.186, 0.3493, 0.9641], ["Ti", 0.6604, 0.6826, 0.9336], ["Ti", 0.3112, 0.4838, 0.9383], ["O", 0.2858, 0.6887, 0.7952], ["O", 0.5008, 0.1578, 0.6827], ["O", 0.8453, 0.6967, 0.6359], ["O", 0.1644, 0.856, 0.7892], ["Ti", 0.3061, 0.825, 0.7631], ["O", 0.6388, 0.3197, 0.8027], ["N", 0.6954, 0.8778, 0.8503], ["O", 0.2249, 0.9354, 0.8579], ["O", 0.3268, 0.8385, 0.6825], ["O", 0.9601, 0.5066, 0.7989], ["O", 0.6429, 0.9835, 0.6826], ["O", 0.3041, 0.4463, 0.7277], ["Ti", 0.9672, 0.833, 0.6624], ["O", 0.5208, 0.9999, 0.6351], ["O", 0.5155, 0.4836, 0.6349], ["N", 0.3004, 0.0017, 0.7392], ["O", 0.664, 0.5122, 0.9195], ["Ta", 0.1505, 0.0009, 0.7616], ["O", 0.3517, 0.3248, 0.6826], ["Ti", 0.1257, 0.9224, 0.8233], ["Ti", 0.5072, 0.8234, 0.6594], ["Ta", 0.0139, 0.8563, 0.9364], ["O", 0.1662, 0.9839, 0.9132], ["O", 0.0602, 0.2229, 0.6889], ["Ti", 0.4854, 0.3146, 0.9352], ["O", 0.6191, 0.4734, 0.6888], ["O", 0.2892, 0.8148, 0.9123], ["O", 0.8406, 0.8193, 0.9181], ["O", 0.0205, 0.5026, 0.6359], ["O", 0.2876, 0.3899, 0.8309], ["O", 0.3315, 0.1869, 0.6353], ["N", 0.6626, 0.3478, 0.962], ["Ta", 0.5285, 0.8138, 0.8753], ["Ti", 0.5112, 0.3473, 0.6606], ["N", 0.1678, 0.6762, 0.7441], ["Ti", 0.8062, 0.6704, 0.7483], ["Ti", 0.7341, 0.7184, 0.8242], ["N", 0.9992, 0.3623, 0.7428], ["O", 0.3848, 0.6713, 0.8534]]}, "definitions": "The barrier for holes is the channel's valence edge less the insulator's, and that for electrons is the insulator's conduction edge less the channel's. By our own rule, the glass's valence edge passes over one filled level for every 20 anions, which in oxides usually puts it 0.2 to 0.7 eV under the highest, and with nitrogen can put it further. Its conduction edge passes over up to as many empty levels that are spread over fewer than ten atoms.", "run_times": ["r²SCAN and HSE06 on the channel's crystal (8 atoms): 8 s on 16 vCPUs (Intel Xeon).", "melt, quench and vibrations of the glass with PET-MAD, 6 runs (109 atoms): 1,966 to 2,389 s each on 4 vCPUs (AMD EPYC).", "r²SCAN relaxation of the glass in the DFT code, 6 runs (109 atoms): 270 to 823 s each on 16 vCPUs (AMD EPYC).", "levels of the glass in the DFT code, once with HSE06 and twice with dielectric-dependent PBE0, 6 runs (109 atoms): 324 to 640 s each on 16 vCPUs (AMD EPYC, Intel Xeon).", "melt and quench of the insulator on the channel with PET-MAD, 10 runs (277 atoms): 812 to 1,460 s each on 16 vCPUs (AMD EPYC, Intel Xeon).", "r²SCAN relaxation of the stack in the DFT code, 10 runs (373 atoms): 227 to 1,441 s each on 16 vCPUs (AMD EPYC, Intel Xeon)."]}